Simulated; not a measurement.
{"material": "amorphous SiO₂/largely crystalline HfO₂ with an oxide layer of 50% Ga and 50% Nb", "family": "dipole layers between amorphous silica and largely crystalline hafnia", "design": {"dopant": "Ga", "codopant": "Nb", "share": 50}, "added_cations_1e14_per_cm2": {"Ga": 3.63, "Nb": 3.63}, "method": "Learned potentials made this structure. NEP89 quenched the two films, and PET-MAD relaxed them, and then, with every mass set to 25 u, melted the middle of the stack at 5000 K, held it at 3200 K for 4.5 ps, cooled it to 1400 K in 9 ps and then to 100 K, and relaxed it. r²SCAN at 500 eV (PAW, Γ point, dipole correction) then relaxed it for up to 12 steps, towards 0.12 eV/Å. Atoms tagged 0 stayed where the potentials put them, and those tagged 2 moved as one body. The undoped stacks' and crystalline oxides' values were calculated beforehand in the DFT code, with the same PAW files. A threshold shift is the vacuum step of a blank, which is the same stack with a layer of HfO₂, less this stack's.", "check_against_measurements": "This method missed its check: for six elements, differences between mean shifts were 0.32 V off, where 0.25 was allowed and predicting no change gives 0.44. That supports a large change's direction, and not its size. The other quantities are unchecked. No measured shift was compared for Ga. No measured shift was compared for Nb.", "limits": "There is no silicon channel, gate metal or fixed charge, and the layer was put at the interface by hand. The potentials have no explicit long-range electrostatics. PET-MAD's energies favour large dipoles more than r²SCAN's do, so it probably exaggerates differences between layers. The slab's free faces can set its gap. The melt's height is fixed by an assumed volume for each oxide, which the added thickness mostly repeats.", "note": "This is one small glass. Its step scatters from glass to glass by 0.6 to 1.2 V, depending on the layer, so only the mean of many is a prediction. A state's shares are as the DFT code divides it among the atoms, and another division would give other shares.", "zero_of_the_shifts": "The blank only adds HfO₂ to HfO₂, which should shift nothing, yet its vacuum step lies 0.26 ± 0.05 V from that of the stack with no layer, for an unknown cause. So the zero of these shifts is unsure by about that much, and those from the blank were mostly more negative than the measured ones. This layer's mean shift is negative from the blank and positive from the stack with no layer, so the calculation doesn't show which way it moves a threshold.", "threshold_shift_of_all_cells_V": {"mean": -0.053, "standard_error": 0.07, "cells": 127, "mean_from_the_stack_with_no_layer": 0.209}, "r2SCAN": {"vacuum_step_hafnia_less_silica_eV": -1.199, "slab_gap_eV": 2.895, "highest_filled_state_shares": {"O": 0.95, "Si": 0.0, "Hf": 0.05, "Ga": 0.0, "Nb": 0.0}, "lowest_empty_state_shares": {"O": 0.32, "Si": 0.01, "Hf": 0.03, "Ga": 0.0, "Nb": 0.64}, "threshold_shift_V": -0.345, "largest_force_left_eV_per_angstrom": 0.099, "dopants": {"Ga": {"effective_coordination_number": 3.97, "oxygen_bond_angstrom": 1.856, "share_of_its_oxygens_on_Si": 0.57, "share_of_its_oxygens_on_Hf": 0.36}, "Nb": {"effective_coordination_number": 5.29, "oxygen_bond_angstrom": 1.957, "share_of_its_oxygens_on_Si": 0.25, "share_of_its_oxygens_on_Hf": 0.7}}, "Si_O_Si_bridges": 40, "oxygens_on_one_Si": 16, "O_O_bonds": 0}, "structure_from_the_learned_potentials": {"cell_angstrom": [10.5, 10.5, 29.0], "elements": "O Si Si Si O O O Si O O O O O O O Si O O Si Si O O Si O O Si O O Si O Si O Si O Si O O O Si O O O O O Si Si O O O Si O O O O Si O O Si O O O O O Si O Si O Si Si Si O O O O O Hf O Hf O O Hf Hf Hf Hf Hf O O O Hf O O O O Hf O Hf O O O O O O O O O O O O O Hf O Hf Hf O Hf Hf O O O O Hf Hf O O O Hf O O Hf O Hf Hf Hf O O O Hf O O O O Hf O O O O Ga Ga O O O O O O Nb Nb O Nb O Ga O O O O Nb O Ga O", "tags": "111010100110101011000100100011101000011111101111011010101000010100111010111121111111212121222221221212221222122122211111211122211122221122122121111111111111111111111111", "positions_angstrom": [[0.241, 9.86, 11.809], [6.794, 9.601, 10.391], [1.544, 9.965, 10.853], [6.634, 8.382, 7.432], [6.242, 1.484, 12.95], [3.826, 2.789, 8.747], [8.334, 9.953, 10.712], [9.465, 2.589, 8.2], [0.504, 2.255, 7.736], [6.213, 0.175, 18.553], [1.507, 8.628, 9.9], [0.215, 10.23, 7.693], [6.252, 8.449, 11.43], [9.564, 5.928, 6.012], [5.929, 0.46, 10.542], [0.152, 10.073, 6.058], [10.263, 4.327, 11.501], [6.493, 3.108, 10.831], [8.408, 1.641, 5.763], [4.251, 2.934, 7.207], [5.741, 6.997, 7.434], [6.852, 2.843, 18.005], [5.97, 5.375, 7.355], [7.142, 5.053, 6.291], [6.687, 5.846, 11.187], [5.689, 0.572, 6.025], [8.088, 7.968, 6.889], [10.138, 7.206, 8.323], [9.908, 2.715, 11.477], [9.542, 5.343, 17.251], [6.079, 4.61, 10.346], [8.391, 1.663, 7.398], [3.591, 3.335, 10.252], [6.766, 9.087, 8.874], [2.854, 0.858, 6.071], [1.548, 0.157, 5.399], [4.211, 0.313, 5.355], [1.358, 0.754, 9.881], [0.404, 7.42, 9.723], [1.589, 2.823, 14.684], [4.463, 4.68, 10.48], [8.712, 8.781, 12.978], [2.094, 3.723, 10.611], [4.683, 4.481, 6.908], [9.104, 5.117, 15.715], [6.103, 7.015, 12.145], [4.574, 6.716, 12.583], [9.486, 2.406, 9.866], [3.076, 2.492, 6.146], [5.92, 2.732, 16.706], [1.178, 6.054, 10.046], [6.43, 4.784, 8.791], [9.72, 7.675, 10.809], [9.149, 4.119, 7.803], [6.375, 5.655, 14.734], [2.651, 0.53, 7.681], [2.732, 10.332, 11.862], [9.586, 7.378, 6.789], [9.504, 0.503, 5.364], [8.792, 3.213, 5.364], [6.974, 1.133, 5.174], [4.114, 2.209, 11.362], [6.045, 9.573, 6.519], [5.733, 1.792, 11.431], [5.433, 1.809, 7.062], [8.686, 4.574, 6.309], [0.714, 1.98, 12.152], [9.371, 9.068, 11.578], [1.215, 4.956, 11.216], [1.196, 0.878, 8.315], [8.692, 2.432, 12.494], [10.424, 8.464, 5.892], [8.361, 2.544, 20.205], [2.026, 2.367, 17.067], [1.751, 2.71, 19.939], [8.034, 6.522, 18.184], [10.058, 1.246, 22.01], [2.829, 4.781, 19.937], [3.073, 6.499, 18.788], [8.218, 5.064, 19.6], [2.281, 1.305, 13.177], [9.923, 3.958, 19.594], [9.927, 9.007, 19.708], [8.244, 1.221, 18.654], [6.558, 5.025, 23.399], [1.253, 8.189, 20.104], [4.809, 8.977, 23.763], [4.777, 5.199, 20.45], [4.809, 7.609, 22.293], [9.73, 5.978, 14.502], [3.053, 3.775, 21.813], [6.557, 6.493, 22.004], [10.061, 3.775, 21.816], [10.057, 5.024, 23.402], [3.055, 1.246, 22.008], [4.294, 5.901, 17.283], [4.805, 3.728, 23.764], [1.31, 8.974, 23.765], [8.074, 0.078, 16.859], [10.056, 6.494, 22.009], [3.022, 10.452, 18.86], [1.31, 3.727, 23.776], [1.307, 0.917, 23.826], [8.307, 0.92, 23.824], [3.782, 4.188, 13.837], [8.304, 6.172, 23.823], [6.564, 3.773, 21.816], [4.808, 0.918, 23.818], [5.014, 6.373, 15.237], [4.808, 2.359, 22.292], [6.565, 9.022, 21.81], [0.194, 2.35, 16.16], [1.307, 7.609, 22.29], [1.306, 6.17, 23.823], [8.308, 7.611, 22.291], [3.087, 8.516, 19.31], [3.626, 4.078, 18.192], [5.247, 9.857, 15.459], [6.662, 4.378, 13.818], [9.772, 2.634, 17.983], [10.058, 10.271, 23.396], [3.26, 1.888, 18.818], [6.716, 2.013, 15.425], [2.609, 7.578, 14.627], [3.059, 6.495, 22.008], [6.56, 10.274, 23.395], [10.06, 9.023, 21.809], [8.216, 7.717, 20.085], [6.199, 4.123, 19.751], [0.87, 5.228, 19.818], [1.307, 2.362, 22.299], [8.31, 2.363, 22.297], [3.057, 10.27, 23.395], [8.313, 3.729, 23.774], [5.25, 4.093, 16.125], [9.552, 8.025, 17.996], [3.056, 5.023, 23.4], [6.561, 1.245, 22.005], [4.52, 1.904, 16.943], [4.809, 6.171, 23.826], [8.311, 8.977, 23.766], [6.608, 9.097, 19.733], [3.057, 9.022, 21.808], [6.113, 5.634, 18.202], [2.372, 10.393, 14.611], [6.931, 6.883, 13.613], [7.677, 2.876, 13.896], [8.746, 7.431, 14.09], [1.207, 8.955, 16.615], [2.823, 5.148, 15.862], [8.741, 8.42, 15.61], [9.129, 3.526, 15.275], [10.124, 0.028, 18.386], [6.766, 8.172, 17.861], [9.79, 9.531, 16.623], [2.834, 8.98, 15.744], [7.55, 5.751, 15.891], [3.247, 3.245, 15.724], [3.909, 1.864, 14.364], [6.398, 9.72, 16.893], [3.85, 8.216, 17.237], [1.883, 5.646, 12.539], [8.284, 10.289, 20.07], [4.81, 2.484, 20.079], [3.305, 5.904, 13.777], [10.329, 0.575, 15.568], [5.446, 0.907, 14.525], [4.856, 8.17, 20.16]]}, "structure_after_r2SCAN": {"cell_angstrom": [10.5, 10.5, 29.0], "elements": "O Si Si Si O O O Si O O O O O O O Si O O Si Si O O Si O O Si O O Si O Si O Si O Si O O O Si O O O O O Si Si O O O Si O O O O Si O O Si O O O O O Si O Si O Si Si Si O O O O O Hf O Hf O O Hf Hf Hf Hf Hf O O O Hf O O O O Hf O Hf O O O O O O O O O O O O O Hf O Hf Hf O Hf Hf O O O O Hf Hf O O O Hf O O Hf O Hf Hf Hf O O O Hf O O O O Hf O O O O Ga Ga O O O O O O Nb Nb O Nb O Ga O O O O Nb O Ga O", "tags": "111010100110101011000100100011101000011111101111011010101000010100111010111121111111212121222221221212221222122122211111211122211122221122122121111111111111111111111111", "positions_angstrom": [[0.209, 9.832, 11.787], [6.743, 9.594, 10.39], [1.524, 9.937, 10.844], [6.634, 8.382, 7.432], [6.052, 1.454, 12.9], [3.826, 2.789, 8.747], [8.273, 9.921, 10.769], [9.465, 2.589, 8.2], [0.504, 2.255, 7.736], [5.796, 0.074, 18.362], [1.517, 8.595, 9.904], [0.215, 10.23, 7.693], [6.134, 8.464, 11.418], [9.564, 5.928, 6.012], [5.877, 0.458, 10.481], [0.152, 10.073, 6.058], [10.114, 4.324, 11.405], [6.394, 3.112, 10.808], [8.408, 1.641, 5.763], [4.251, 2.934, 7.207], [5.741, 6.997, 7.434], [6.47, 2.77, 17.885], [5.97, 5.375, 7.355], [7.142, 5.053, 6.291], [6.577, 5.868, 11.153], [5.689, 0.572, 6.025], [8.088, 7.968, 6.889], [10.138, 7.206, 8.323], [9.723, 2.721, 11.439], [9.201, 5.133, 17.244], [5.992, 4.616, 10.322], [8.391, 1.663, 7.398], [3.509, 3.342, 10.229], [6.766, 9.087, 8.874], [2.854, 0.858, 6.071], [1.548, 0.157, 5.399], [4.211, 0.313, 5.355], [1.351, 0.731, 9.877], [0.402, 7.403, 9.711], [1.267, 2.811, 14.607], [4.374, 4.695, 10.434], [8.716, 8.677, 12.973], [2.002, 3.688, 10.601], [4.683, 4.481, 6.908], [8.805, 4.973, 15.686], [5.928, 7.016, 12.093], [4.398, 6.703, 12.493], [9.391, 2.369, 9.835], [3.076, 2.492, 6.146], [5.552, 2.663, 16.583], [1.136, 6.003, 9.96], [6.43, 4.784, 8.791], [9.713, 7.655, 10.784], [9.149, 4.119, 7.803], [6.121, 5.613, 14.639], [2.651, 0.53, 7.681], [2.677, 10.33, 11.887], [9.586, 7.378, 6.789], [9.504, 0.503, 5.364], [8.792, 3.213, 5.364], [6.974, 1.133, 5.174], [4.024, 2.194, 11.289], [6.045, 9.573, 6.519], [5.619, 1.784, 11.357], [5.433, 1.809, 7.062], [8.686, 4.574, 6.309], [0.498, 1.963, 12.104], [9.344, 9.022, 11.577], [1.082, 4.92, 11.14], [1.196, 0.878, 8.315], [8.489, 2.464, 12.435], [10.424, 8.464, 5.892], [7.957, 2.43, 20.023], [1.662, 2.231, 16.929], [1.344, 2.572, 19.733], [7.639, 6.414, 18.065], [9.611, 1.123, 21.826], [2.388, 4.627, 19.734], [2.638, 6.39, 18.63], [7.792, 4.966, 19.485], [2.013, 1.27, 13.163], [9.492, 3.86, 19.384], [9.499, 8.876, 19.542], [7.85, 1.104, 18.486], [6.111, 4.902, 23.214], [0.814, 8.067, 19.941], [4.362, 8.854, 23.579], [4.324, 5.073, 20.249], [4.362, 7.486, 22.108], [9.501, 5.838, 14.521], [2.606, 3.651, 21.628], [6.11, 6.37, 21.82], [9.614, 3.651, 21.631], [9.61, 4.9, 23.217], [2.608, 1.122, 21.823], [3.93, 5.878, 17.153], [4.358, 3.604, 23.579], [0.863, 8.85, 23.58], [7.702, -0.045, 16.694], [9.61, 6.37, 21.824], [2.615, 10.298, 18.616], [0.862, 3.604, 23.591], [0.86, 0.793, 23.641], [7.86, 0.797, 23.64], [3.472, 4.17, 13.735], [7.857, 6.048, 23.638], [6.118, 3.649, 21.631], [4.362, 0.795, 23.633], [4.763, 6.335, 15.132], [4.361, 2.236, 22.107], [6.118, 8.899, 21.625], [-0.151, 2.197, 16.021], [0.86, 7.485, 22.106], [0.859, 6.047, 23.638], [7.861, 7.487, 22.106], [2.648, 8.381, 19.167], [3.173, 3.984, 17.927], [4.866, 9.798, 15.311], [6.387, 4.334, 13.726], [9.397, 2.46, 17.816], [9.61, 10.147, 23.211], [2.855, 1.736, 18.64], [6.381, 1.948, 15.344], [2.347, 7.608, 14.462], [2.612, 6.371, 21.824], [6.113, 10.15, 23.21], [9.613, 8.9, 21.624], [7.766, 7.605, 19.917], [5.791, 4.033, 19.594], [0.451, 5.102, 19.691], [0.86, 2.238, 22.115], [7.862, 2.24, 22.113], [2.61, 10.147, 23.21], [7.866, 3.605, 23.59], [4.894, 4.027, 16.004], [9.175, 7.868, 17.852], [2.609, 4.899, 23.215], [6.114, 1.121, 21.82], [4.151, 1.839, 16.814], [4.362, 6.047, 23.641], [7.864, 8.854, 23.581], [6.171, 8.996, 19.553], [2.61, 8.899, 21.623], [5.72, 5.55, 18.076], [2.014, 10.41, 14.612], [6.734, 6.844, 13.565], [7.375, 2.809, 13.797], [8.571, 7.29, 14.019], [0.844, 8.824, 16.488], [2.505, 5.167, 15.713], [8.344, 8.274, 15.522], [8.792, 3.403, 15.198], [9.74, -0.115, 18.23], [6.375, 8.062, 17.694], [9.429, 9.405, 16.476], [2.501, 8.944, 15.659], [7.262, 5.636, 15.836], [2.894, 3.244, 15.674], [3.626, 1.874, 14.273], [6.033, 9.601, 16.72], [3.521, 8.089, 17.1], [1.655, 5.678, 12.461], [7.854, 10.168, 19.882], [4.366, 2.385, 19.889], [3.085, 5.904, 13.684], [9.963, 0.438, 15.406], [5.127, 0.866, 14.419], [4.426, 8.057, 19.983]]}, "run_times": ["melt and quench of 2 cells with the learned potential PET-MAD, 64 runs (168 atoms): 3,096 to 5,842 s each on 4 vCPUs (AMD EPYC, Intel Xeon).", "r²SCAN relaxation, 127 runs (168 atoms): 116 to 860 s each on 16 vCPUs (AMD EPYC, Intel Xeon).", "HSE06 single point, 4 runs (168 atoms): 423 to 811 s each on 16 vCPUs (AMD EPYC, Intel Xeon)."]}